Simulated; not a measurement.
{"what": "The passage of one N₂ molecule from the gas through monolayer h-BN with a four-atom hole (one N and its three neighbours) whose 6 rim atoms each carry one H.", "series": ["Gases through monolayer h-BN with a four-atom hole (one N and its three neighbours) whose 6 rim atoms each carry one H (the gas changes)", "N₂ through openings in monolayer h-BN (the opening changes)"], "method": "Plane-wave PAW DFT in VASP 6.6.1, with Gaussian smearing of 0.01 eV, and a correction of the energy for the cell's dipole. Structures, and every value that names no other method, are from r²SCAN+rVV10 on Γ alone, at its own lattice constant. Structures, paths and vibrations are on quicker settings (450 eV, coarser grids and softer datasets), and the values under energies are single points at 500 eV. At each minimum and top the next lower total moment was tried too. So was the next higher, if the free guest and the empty sheet have that much, if moments were opposed, or if the gap for turning a spin was under 1.2 eV. Where a low-lying state had two or more unpaired electrons on separate atoms, one start with those opposed was tried as well. The values of HSE06+D3(BJ), rev-vdW-DF2, RPBE+D3(0) are single points at those structures, from r²SCAN+rVV10's lowest spin state and any of another total within 0.4 eV, and not their own minima or saddles. D3 is added by the library dftd3, with no three-body term. The periodic cell is neutral, with one guest, and the sheet free-standing, with no substrate or field. Spin is collinear, with no spin–orbit coupling. Energies are static, with no zero-point or thermal terms, except where they say so.", "search": "The learned potential PET-MAD-S 1.6 proposed the structures. It relaxed the gas from 36 random places and turns within the sheet, each at a fixed height and within 2.7 Å of the defect's middle, and from ten above it. From 2 of the lowest of those in which the gas and the sheet stayed whole, it pulled the gas out to both sides, which gave 2 whole ways through. r²SCAN+rVV10 followed the lowest from end to end, by our own optimiser: each image was relaxed across the path, with a spring to its proposed place, and the saddles of any highest humps were then converged with no spring. A saddle's order was tested only in the gas's own vibrations. Minima were relaxed in r²SCAN+rVV10 with every atom free and the cell fixed. No way was tried on which the gas comes out in pieces or changes atoms with the sheet, and reactions weren't searched for, so a lower route or minimum may exist.", "lab_check": "This kind missed four of its five marks against measurements, in r²SCAN+rVV10, one of them only for want of two rates. The barriers out of bilayer silica's cage for Ar, Kr and Xe are 1% under, 11% over and 22% over those that we infer from release temperatures on Ru (Zhong et al., Adv. Funct. Mater. 29, 1806583), so their rise from Ar to Xe is 57% too steep. Ten wells on graphene are 19% deeper in all than values scaled from graphite's, and neon's twice as deep. Three wells' heights are within 4%. Of twelve measured limits on rates through perfect sheets, ten are met, and for two we have no rate. We found no measured barrier for a known vacancy, boundary or hole, so those are unchecked.", "known_errors": "The search can miss a lower path or minimum. Eight random cases were searched again, harder and from another seed: seven gave the same within 2 meV, and one a top 16% higher. In cells 1.8 times as large, three cases on graphene and h-BN had tops and wells within 7%. The other functionals are at the main one's lattice constant, so part of their spread is strain. In graphene and h-BN, RPBE gains about 0.8 eV for each Å by which the sheet's bonds lengthen in all, which can be most of a low barrier, and rev-vdW-DF2 a third of that. On the chalcogenides that turns the relaxations' noise into up to 0.01 eV, or all of helium's well. ", "definitions": "Energies count from the free, relaxed gas and the empty sheet, unless they say otherwise. The path runs from above the sheet to below it. A height is that of the gas's centre of mass over the sheet's middle plane, as that lies about the opening. A well is a minimum in which the gas is whole, and none of its atoms lies within 1.2 times their covalent radii's sum of one of the sheet's. A minimum that fails that test counts as bonded, but for a noble gas's. The energy that is simply called the well's is that of the lowest before the path's first hump, or where the faces are alike, of any deeper one after its last, whose mirror image would come first. One within the opening is any between the first and last humps, and can lie outside the sheet. The contacts are the shortest, and the tightest for the atoms' covalent radii, and needn't be whole shells. An element's widening is the mean move, away from the gas and within the sheet's plane, of its atom that is nearest to the gas and any up to 0.3 Å further. A tilt is the angle of the molecule's axis from the upward normal.", "empty_sheet": {"cell": "B33N35H6", "lattice_constant_A": 2.498, "faces_are_alike": true, "widest_straight_channel_radius_to_the_nuclei_A": 1.78, "buckling_A": 1.87, "cell_moment_muB": 0, "gap_between_the_cells_levels_at_Γ_eV": {"r²SCAN+rVV10": 4.97, "HSE06+D3(BJ)": 5.49}, "about": "It was relaxed from the lowest form that an earlier search, in our DFT code, had found from starts near the plain cut. One whose atoms have hopped to other sites could be lower.", "largest_move_as_the_opening_relaxed_A": 1.53}, "free_gas": {"bonds_A": ["N–N 1.098"], "moment_muB": 0}, "energies": {"top_over_the_free_gas_eV": {"r²SCAN+rVV10": 1.34, "HSE06+D3(BJ)": 1.5, "rev-vdW-DF2": 1.36, "RPBE+D3(0)": 1.33}, "well_over_the_free_gas_eV": {"r²SCAN+rVV10": -0.16, "HSE06+D3(BJ)": -0.159, "rev-vdW-DF2": -0.152, "RPBE+D3(0)": -0.158}, "top_over_the_well_eV": {"r²SCAN+rVV10": 1.5, "HSE06+D3(BJ)": 1.66, "rev-vdW-DF2": 1.51, "RPBE+D3(0)": 1.49}}, "agreement": {"top_over_the_free_gas": "The 4 functionals span 0.17 eV (13% of r²SCAN+rVV10's value), and agree on the sign.", "well_over_the_free_gas": "The 4 functionals span 0.008 eV (5% of r²SCAN+rVV10's value), and agree on the sign."}, "the_gas's_vibrations_per_cm": {"about": "Harmonic, with the sheet held still, and negative where imaginary. Those under about 100 are within the noise.", "free": [2467], "at_the_top": [177, 201, 243, 277, 2435], "along_the_path": -92}, "what_zero_point_energy_would_add_to_the_top_eV": 0.054, "rates": {"about": "Passages a second through one opening, from the gas at 1 bar, by harmonic transition-state theory with no tunnelling: the prefactor times exp(−top/kT). The prefactor has the ideal gas's free energy, and its vibrations and zero-point energy, free and at the top, with the sheet held still and soft or imaginary modes taken as at least 50 cm⁻¹. It counts one saddle, however many alike there are, and assumes that the opening is empty, so it's rough, by a factor of ten or more. A method whose rate would exceed that at which the gas arrives at the channel is left out.", "at_25_C": {"the_gas's_entropy_J_per_mol_K": 192, "log10_of_arrivals_per_s": 8.5, "log10_of_the_prefactor_per_s": 4.1, "log10_of_the_rate_per_s": {"r²SCAN+rVV10": -18.5, "HSE06+D3(BJ)": -21.2, "rev-vdW-DF2": -18.8, "RPBE+D3(0)": -18.3}, "spread_in_decades": 2.9}, "at_400_C": {"the_gas's_entropy_J_per_mol_K": 216, "log10_of_arrivals_per_s": 8.3, "log10_of_the_prefactor_per_s": 4.7, "log10_of_the_rate_per_s": {"r²SCAN+rVV10": -5.3, "HSE06+D3(BJ)": -6.5, "rev-vdW-DF2": -5.5, "RPBE+D3(0)": -5.2}, "spread_in_decades": 1.3}}, "well_before_the_top": {"height_A": 2.49, "from_the_axis_A": 1.95, "tilt_degrees": 63, "own_bonds_A": ["N–N 1.099"], "closest_contacts_A": ["N to H 2.68", "N to H 2.69", "N to B 3.32", "N to N 3.43", "N to N 3.44", "N to B 3.57"], "bader_charge_e": -0.01, "largest_move_of_a_sheet_atom_A": 1.49, "cell_moment_muB": 0, "gap_between_the_cells_levels_at_Γ_eV": {"r²SCAN+rVV10": 3.85, "HSE06+D3(BJ)": 5.06}}, "top_of_the_path": {"from_the_axis_A": 0.05, "tilt_degrees": 28, "own_bonds_A": ["N–N 1.099"], "closest_contacts_A": ["N to H 2.04", "N to H 2.04", "N to H 2.20", "N to H 2.23", "N to H 2.30", "N to H 2.31"], "bader_charge_e": -0.04, "widening_A": {"H": 0.15}, "largest_move_of_a_sheet_atom_A": 1.67, "cell_moment_muB": 0, "gap_between_the_cells_levels_at_Γ_eV": {"r²SCAN+rVV10": 3.2, "HSE06+D3(BJ)": 4.39}, "energy_of_deforming_the_sheet_alone_eV": 0.58}, "path": {"about": "In r²SCAN+rVV10 on the quicker settings, with the smearing's entropy. Here energies count from the first image, in which the gas is already near the sheet, at about -0.03 eV from the free gas. The images include the saddles that were climbed. The others are only roughly relaxed, on springs, and can lie a few per cent over those. Of two humps that mirror each other only one was climbed.", "images_eV": [0.0, -0.01, -0.04, -0.09, -0.12, -0.13, -0.1, 0.02, 0.38, 0.86, 1.24, 1.36, 1.26, 0.96, 0.54, 0.23, -0.01, -0.1, -0.1, -0.07, -0.04, -0.01], "images_tilt_degrees": [84, 82, 79, 77, 77, 67, 55, 21, 13, 13, 22, 28, 30, 25, 18, 20, 23, 19, 19, 16, 14, 13], "saddles": [{"eV": 1.36}]}, "structures": {"about": "Cartesian positions in Å, from r²SCAN+rVV10, of the guest and then of 24 of the sheet's atoms about its way.", "cell": [[14.99, 0.0, 0.0], [-7.495, 12.982, 0.0], [0.0, 0.0, 14.0]], "empty": ["B -2.49 2.89 -0.25", "N -1.26 2.26 -0.65", "B 1.25 -3.62 0.21", "N 1.31 -2.20 0.04", "N 2.56 -0.04 -0.02", "B 0.00 2.96 -0.66", "N 1.26 2.32 -0.93", "N 0.00 4.36 -0.33", "B 2.53 -1.46 0.01", "B 3.76 0.72 -0.21", "B 2.51 2.92 -0.55", "N 3.74 2.17 -0.38", "B -3.75 0.71 0.25", "N -2.59 -0.04 0.66", "N -3.71 2.14 0.00", "B -1.27 -3.64 0.55", "B -2.56 -1.48 0.67", "N -1.39 -2.25 0.94", "H -0.58 -1.80 1.33", "H -1.76 0.47 0.91", "H -1.29 1.28 -0.89", "H 1.27 1.39 -1.31", "H 1.70 0.47 0.15", "H 0.45 -1.71 -0.14"], "well_before_the_top": ["N -0.83 2.29 2.73", "N -0.37 1.42 2.23", "B -2.51 2.92 -0.55", "N -1.26 2.33 -0.95", "B 1.27 -3.63 0.55", "N 1.38 -2.25 0.93", "N 2.59 -0.04 0.64", "B 0.00 2.96 -0.68", "N 1.26 2.27 -0.67", "N 0.00 4.36 -0.33", "B 2.56 -1.47 0.66", "B 3.74 0.71 0.24", "B 2.49 2.89 -0.26", "N 3.71 2.14 -0.01", "B -3.76 0.72 -0.21", "N -2.56 -0.04 -0.05", "N -3.74 2.17 -0.38", "B -1.25 -3.62 0.20", "B -2.53 -1.46 -0.01", "N -1.31 -2.20 0.02", "H -0.45 -1.71 -0.16", "H -1.70 0.46 0.11", "H -1.27 1.40 -1.34", "H 1.28 1.29 -0.92", "H 1.75 0.47 0.89", "H 0.57 -1.79 1.31"], "top_of_the_path": ["N -0.01 0.31 0.98", "N -0.03 -0.21 0.01", "B -2.51 2.90 -0.36", "N -1.28 2.26 -0.74", "B 1.31 -3.63 0.65", "N 1.53 -2.26 1.04", "N 2.75 -0.04 0.67", "B 0.00 2.92 -0.68", "N 1.28 2.26 -0.76", "N 0.00 4.35 -0.44", "B 2.67 -1.47 0.63", "B 3.82 0.72 0.08", "B 2.51 2.90 -0.40", "N 3.74 2.15 -0.16", "B -3.82 0.72 0.14", "N -2.77 -0.04 0.76", "N -3.74 2.15 -0.11", "B -1.31 -3.63 0.67", "B -2.68 -1.48 0.69", "N -1.55 -2.27 1.11", "H -0.85 -1.81 1.66", "H -2.03 0.50 1.18", "H -1.32 1.28 -0.96", "H 1.32 1.28 -0.97", "H 2.02 0.51 1.09", "H 0.80 -1.78 1.50"]}, "run_times": ["r²SCAN+rVV10 relaxations of the perfect sheet's unit in VASP, at eight lattice constants (2 atoms): 412 s on 8 vCPUs (AMD EPYC).", "r²SCAN+rVV10 relaxation in VASP, with any trials of other spin states, 8 runs (74 to 76 atoms): 241 to 3,760 s each on 16 vCPUs (AMD EPYC, Intel Xeon).", "r²SCAN+rVV10 relaxation in VASP, with any trials of other spin states (2 atoms): 235 s on 8 vCPUs (AMD EPYC).", "a search for resting places and paths, by the learned potential PET-MAD-S 1.6 (76 atoms): 1,509 s on 8 vCPUs (AMD EPYC).", "r²SCAN+rVV10 relaxation of one image across its path, in VASP, 22 runs (76 atoms): 170 to 1,528 s each on 16 vCPUs (AMD EPYC, Intel Xeon).", "r²SCAN+rVV10 search for a saddle in VASP, with the guest's vibrations and any trials of other spin states there (76 atoms): 885 s on 16 vCPUs (AMD EPYC).", "single points in VASP, with any trials of other spin states, by r²SCAN+rVV10, rev-vdW-DF2, RPBE+D3(0), 3 runs (74 to 76 atoms): 448 to 473 s each on 16 vCPUs (AMD EPYC, Intel Xeon).", "single points in VASP, with any trials of other spin states, by r²SCAN+rVV10, HSE06+D3(BJ), 3 runs (74 to 76 atoms): 239 to 266 s each on 32 vCPUs (AMD EPYC, Intel Xeon).", "single points in VASP, with any trials of other spin states, by r²SCAN+rVV10 (74 atoms): 120 s on 16 vCPUs (AMD EPYC).", "the guest's vibrations by finite differences, in r²SCAN+rVV10, in VASP (2 atoms): 489 s on 8 vCPUs (AMD EPYC).", "single points in VASP, with any trials of other spin states, by r²SCAN+rVV10, rev-vdW-DF2, RPBE+D3(0) (2 atoms): 128 s on 8 vCPUs (AMD EPYC).", "single points in VASP, with any trials of other spin states, by r²SCAN+rVV10, HSE06+D3(BJ) (2 atoms): 149 s on 8 vCPUs (AMD EPYC).", "single points in VASP, with any trials of other spin states, by r²SCAN+rVV10 (2 atoms): 56 s on 8 vCPUs (AMD EPYC)."]}